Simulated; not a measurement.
{"formula": "Sr3HgIn", "space_group": "Cmcm", "property": "orbital make-up of the electronic states", "method": {"name": "r²SCAN, with Löwdin's projections of the states", "program": "our DFT code", "known_error": "In our tests on 61 crystals, our DFT code and VASP agreed within 0.05 eV on a centre and 1 point on a share nine times in ten, but another choice of orbitals often changes a share by 10 to 60% of itself, and typically moves a centre by 0.1 eV, or by 0.3 for an early metal's d and 0.7 for a metal's p."}, "notes": ["Our DFT code projects the states on free atoms' orbitals, made orthogonal by Löwdin's method, and our own script averages over energy, so counts and shares are approximate.", "A shell's centre is the mean energy of the middle 80% of its filled states, over all its element's atoms, and its marks are the means around their 10% and 90% points. Its count includes its share of the bonds, so a formally empty shell has one too.", "Energies are from the Fermi level, and states are counted down to −17 eV. A shell may have gaps between its marks, so its centre is a mean and needn't be a level. Weight in a distant band can pull a mark far out, and the centre too.", "Densities of states are of both spins, and are converged to about 5%, except beside narrow peaks and in dips. Those at the Fermi level are averaged over about 0.1 eV, so beside a steep edge they take in its tail.", "The rest of the states lies in shells that aren't named, such as most elements' outer s, or in no orbital, as between the atoms. Most metals' empty p shells aren't projected on, so their neighbours' counts and shares take in part of that weight.", "The empty d shell of Sr is projected on for the shares, and not for the counts.", "The d shell of Sr is wide enough to take in part of the neighbours' states, so its weight at the Fermi level can be too high.", "These states are calculated without spin–orbit coupling, which would split Hg 5d and In 5p."], "structure": {"cell": {"a": 5.766, "b": 22.342, "c": 5.769}, "sites": [["Sr", "4c", 0, 0.0758, 0.25], ["Sr", "4c", 0, 0.2493, 0.25], ["Sr", "4c", 0, 0.4226, 0.25], ["Hg", "4c", 0, 0.6586, 0.25], ["In", "4c", 0, 0.8406, 0.25]], "relaxed_in": "r²SCAN", "starting_structure": "a calculated one from the Alexandria database"}, "values": {"filled_shells": {"Hg 5d": {"electrons_per_atom": 10.0, "centre_eV": -7.46, "lower_mark_eV": -7.5, "upper_mark_eV": -7.4}, "In 5s": {"electrons_per_atom": 1.7, "centre_eV": -5.06, "lower_mark_eV": -6.0, "upper_mark_eV": -3.3}, "In 5p": {"electrons_per_atom": 3.5, "centre_eV": -0.94, "lower_mark_eV": -2.5, "upper_mark_eV": -0.2}}, "states_at_the_fermi_level_per_eV_per_atom": 0.66, "mean_states_per_eV_per_atom_in_ranges_from_the_fermi_level": {"−1.5 to 0 eV": 0.72, "−0.3 to 0 eV": 0.67, "0 to 0.3 eV": 0.53, "0 to 1.5 eV": 0.71}, "shares_at_the_fermi_level_percent": {"Sr 4d": 50, "In 5p": 30, "Hg 5d": 1, "In 5s": 1, "the rest": 19}, "states_at_the_fermi_level_per_eV_per_atom_of_its_element": {"Sr 4d": 0.55, "Hg 5d": 0.021, "In 5s": 0.019, "In 5p": 1.01}}, "ground_state": {"method": "r²SCAN", "program": "our DFT code", "energy_above_hull_meV_per_atom": 14, "magnetic_order": "none"}, "notes_on_the_results": {"notes": ["Within 1.5 eV of the Fermi level the density of states, per eV and atom and averaged over about 0.1 eV, is highest (1.06) at +1.30 eV. Within 1.5 eV of the Fermi level it is lowest (0.31) at +0.35 eV."]}, "run_times": {"this_property": ["Our DFT code, r²SCAN single point with density of states, 2 runs (10 atoms, 294 k-points, 12×12×12 k-mesh for the density of states): 31 to 88 s each on 16 vCPUs.", "Of these, the runs added for the analysis of the shells (methods run: r²SCAN) used 23 vCPU-minutes.", "Of these, the runs added for the analysis of the Fermi level (methods run: r²SCAN) used 8.3 vCPU-minutes.", "A calculation may also rest on runs that weren't added for it."]}}